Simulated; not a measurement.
{"formula": "AgPdPtO4", "space_group": "Imma", "property": "refractive index and optical absorption", "method": {"name": "r²SCAN by independent particles, moved to HSE06's gap, without excitons, local fields, phonons or spin–orbit coupling", "program": "dft", "known_error": "We have no test on magnets, and in our tests on 54 other crystals with direct gaps over 1.2 eV, it missed the refractive index measured below the gap by 3% on average."}, "notes": ["Spin–orbit coupling, which is left out, may change the gap and this spectrum.", "The onsets share the error of HSE06's gap. In our one test on a magnet of a 4d or 5d metal HSE06's gap was about 2 eV wider than the measured one, and in 44 magnetic insulators of 3d metals it missed by 0.7 eV on average.", "The remaining notes are on the crystal's structure and ground state.", "r²SCAN can choose the wrong magnetic order, or give one to a crystal that really has none."], "caution": "Some of these results are doubtful; see the notes after them.", "structure": {"cell": {"a": 6.041, "b": 6.261, "c": 9.56}, "sites": [["Ag", "4e", 0, 0.25, 0.6456], ["Pd", "4c", 0.25, 0.25, 0.25], ["Pt", "4a", 0, 0, 0], ["O", "8h", 0, 0.0367, 0.2099], ["O", "8i", 0.2137, 0.25, 0.0065]], "relaxed_in": "r²SCAN", "starting_structure": "a calculated one from the Alexandria database"}, "values": {"refractive_index_at_long_wavelengths": 2.89, "electronic_permittivity": 8.35, "refractive_index_at_589_nm": 4.0, "refractive_index_at_589_nm_by_polarisation": {"along a": 3.6, "along b": 3.66, "along c": 4.73}, "birefringence_at_long_wavelengths": 0.21, "birefringence_at_589_nm": 1.136, "abbe_number": null, "onset_of_direct_absorption_at_1_per_μm_eV": 2.0, "onset_above_band_gap_eV": 0.35, "onset_of_direct_absorption_at_10_per_μm_eV": 2.11, "direct_absorption_at_589_nm_per_μm": 9.2, "efficiency_of_an_ideal_solar_cell_0.5_μm_thick_by_direct_absorption_percent": 19.0}, "ground_state": {"method": "r²SCAN", "program": "dft", "energy_above_hull_meV_per_atom": 70, "magnetic_order": "antiferromagnetic"}, "notes_on_the_results": {"notes": ["Every transition is moved up by 1.22 eV, which makes the least direct gap 1.86 eV, as in HSE06. The band gap in HSE06 is 1.66 eV, and without phonons nothing is absorbed between the two.", "The transition across r²SCAN's least direct gap is forbidden or nearly so: its Kane energy 2|p|²/m is under 0.01 eV. The first transition at that point whose mean Kane energy is 1 eV or more lies 2.88 eV higher.", "Some polarisation reaches 1 per μm at 1.95 eV, and at 2.08 eV all of them do, a spread of 0.12 eV. By axis, it is first reached at 2.08 eV along a, 2.04 eV along b and 1.95 eV along c.", "Up to 9 eV, the mean ε₂, smoothed by 0.1 eV, has peaks of 8.0 at 3.2 eV, 8.3 at 4.6 eV and 5.2 at 7.2 eV.", "Light of 589 nm lies above the direct gap, so the index there is the real part of a complex one, which we haven't tested and which can change fast with the wavelength. The mean index rises by 0.1555 from 656 to 486 nm, for an Abbe number of 19.3, which doesn't count, since the crystal absorbs at or near those wavelengths.", "The mean indices, the absorption, its onsets and the efficiency are from n and k averaged over the three principal polarisations, whose permittivities are the eigenvalues of the complex tensor. The electronic permittivity is the mean of those eigenvalues in the static limit, and so needn't be the mean index squared. At 589 nm the three polarisations have indices of 3.60, 3.66 and 4.73, and coefficients 4πk/λ of 1.3, 3.2 and 23 per μm. Where the polarisations differ much, a real film or powder can be far from their mean, depending on its grains' size and orientation.", "Sunlight (AM1.5G) offers 23.8 mA/cm² above the band gap of 1.66 eV, of which a film 500 nm thick on a mirror, with no reflection at its front, absorbs 15.3 by direct transitions. With only the radiative loss of a perfect absorber with that gap, a film's efficiency would be 19.0%. That is as uncertain as the absorption near the edge.", "The shift exceeds the gap that it corrects, so the strength of the absorption near the edge is uncertain. Where that absorption is strong, the index is uncertain too, even at long wavelengths. In a magnet one shift for all transitions is crude, and those within an ion's own shell, which colour many such crystals, are missing. If p, d or f levels of Pt form a band edge, spin–orbit coupling mixes them, which can brighten a weak or forbidden transition, though not one that parity forbids, and can shrink the spread between polarisations.", "HSE06 can hold up moments and open a false gap in a compound of a 4d or 5d metal that is really a metal, as many ruthenates and molybdates are.", "The remaining notes are on the crystal's structure and ground state.", "Without a U, the gap in r²SCAN of a compound with moments on an open d shell can be several times too narrow."]}, "run_times": {"this_property": ["HSE06 single point with band energies (28 atoms, 24 k-points, bands at 6 k-points, spin-polarised): 97 s on 16 vCPUs (AMD EPYC).", "r²SCAN single point with independent-particle optics (28 atoms, 96 k-points, 24-point k-mesh for the optics, 278 bands, k·p interpolation between the k-points, spin-polarised): 2.2 min on 16 vCPUs (AMD EPYC).", "r²SCAN single point with independent-particle optics (28 atoms, 96 k-points, 1 k-point for the optics, 76 empty bands, spin-polarised): 59 s on 16 vCPUs (AMD EPYC).", "Together these used 77 vCPU-minutes."]}}